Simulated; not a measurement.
{"formula": "NiPd8Cu2", "space_group": "C2/m", "property": "Bader charges", "method": {"name": "r²SCAN, with Bader's analysis of the density", "program": "our DFT code", "known_error": "In our tests on over 100 crystals, our DFT code's and VASP's mean charges of an element differed by 0.01 e in the median, and by about 0.3 e at most, in perchlorates, where our DFT code's match a calculation with all the electrons."}, "notes": ["A Bader charge is not an oxidation state: in a salt it's usually smaller, and in an alloy it also counts how the atoms share the space.", "Our own script averages the atoms' charges, and gives any maximum of the density on a bond between two like atoms of a non-metal or metalloid to those atoms.", "Electrons between the atoms, as in an electride, count as an atom's unless the density has a maximum there.", "The remaining notes are on the crystal's structure and ground state.", "r²SCAN can give a metal moments that are too large, or that the real one lacks, and can choose the wrong order."], "structure": {"cell": {"a": 13.721, "b": 3.872, "c": 6.079, "beta": 106.43}, "sites": [["Ni", "2a", 0, 0, 0], ["Pd", "4i", 0.0945, 0, 0.4505], ["Pd", "4i", 0.1812, 0, 0.9127], ["Pd", "4i", 0.361, 0, 0.8102], ["Pd", "4i", 0.4539, 0, 0.2684], ["Cu", "4i", 0.2733, 0, 0.3641]], "relaxed_in": "r²SCAN", "starting_structure": "a calculated one from the Alexandria database"}, "values": {"mean_charges_e": {"Ni": 0.44, "Pd": -0.12, "Cu": 0.27}, "mean_basin_volumes_Å3": {"Ni": 11.1, "Pd": 15.2, "Cu": 11.2}}, "ground_state": {"method": "r²SCAN", "program": "our DFT code", "energy_above_hull_meV_per_atom": 19, "magnetic_order": "ferromagnetic"}, "run_times": {"this_property": ["Our DFT code, r²SCAN single point with Bader charges (11 atoms, 588 k-points, spin-polarised): 1.7 min on 16 vCPUs (Intel Xeon)."]}}